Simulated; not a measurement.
{"formula": "Li6Po2Se", "space_group": "I4/mmm", "property": "spin–orbit splittings at the band edges", "method": {"name": "r²SCAN with spin–orbit coupling", "program": "dft", "known_error": "In our tests on 11 semiconductors with no atom heavier than tellurium, r²SCAN's split-off energies were typically 5% under the measured ones (in Carrier and Wei, arXiv:cond-mat/0403409), while its gaps are usually too narrow, and its spin splittings have had only one test against measurement (Sakano et al., arXiv:1205.3005)."}, "notes": ["The bands, and so the gap, were made self-consistent with spin–orbit coupling, with no atom moved.", "The crystal has an inversion, which with time reversal keeps every level twofold, so no band's spins are split.", "Coordinates of k are in the reciprocal axes of the conventional cell.", "The remaining notes are on the crystal's structure and ground state.", "Nearly all the compounds of Po from which the hull is built are copies of like elements' compounds, so a missing competing phase is likelier than usual.", "Without spin–orbit coupling, the gap in r²SCAN of a compound of Pb, Bi or Po can be far wider than the real one, as it is in PbTe and Bi₂Te₃.", "With spin–orbit coupling a gap in r²SCAN is usually too narrow, so it needn't be nearer the real one than the gap without."], "structure": {"cell": {"a": 4.557, "c": 19.591}, "sites": [["Li", "4d", 0, 0.5, 0.25], ["Li", "8g", 0, 0.5, 0.0746], ["Po", "4e", 0, 0, 0.3378], ["Se", "2a", 0, 0, 0]], "relaxed_in": "r²SCAN", "starting_structure": "a guess, made by putting other elements into another crystal's structure, with its cell estimated from like compounds, by learned potentials and a fit to DFT's volumes"}, "values": {"r²SCAN_gap_without_the_coupling_eV": 2.62, "r²SCAN_gap_with_the_coupling_eV": 1.95, "valence_top_at": "Γ", "conduction_bottom_at": "zone-boundary point k = (0.5, 0.5, 0)", "valence_spin_splitting_meV": 0, "valence_spin_splitting_coefficient_α_eV_Å": 0, "conduction_spin_splitting_meV": 0, "conduction_spin_splitting_coefficient_α_eV_Å": 0}, "ground_state": {"method": "r²SCAN", "program": "dft", "energy_above_hull_meV_per_atom": 26, "magnetic_order": "none"}, "notes_on_the_results": {"notes": ["Without the coupling, the valence edge at Γ has three levels within 236 meV. With it, the second pair of levels there lies 233 meV lower than the first, and the third 1.07 eV lower. The closest fit to one threefold level has a split-off energy of 932 meV. That doesn't count as a value, since without the coupling another level lies 887 meV lower, and the coupling here may be strong enough to mingle the two.", "Without the coupling, the conduction edge isn't a threefold level that lies clear of the other bands, so it gets no split-off energy."]}, "run_times": {"this_property": ["r²SCAN+SOC single point with band energies (9 atoms, 75 k-points, with a search for the band edges over many further k-points): 67 s on 16 vCPUs (Intel Xeon)."]}}